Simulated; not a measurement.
{"material": "amorphous Si₂N₂O", "defect": "interstitial Li", "method": "These results are calculated by density functional theory, in the hybrid HSE06 unless a key names another functional. The film is modelled by 6 periodic cells, with no surface, which were chosen from 32 for a low energy, a wide gap and few dangling bonds. First the learned potential PET-MAD-S 1.6 quenched 1 from the melt at about 60 K/ps, with springs to keep hot anions from pairing; learned NEP potentials quenched 5 from the melt at about 4 K/ps and a chosen density, with springs against gas molecules, and the learned PET-MAD-S 1.6 annealed those. r²SCAN then aged each by keeping whichever of over 100 local disturbances lowered it, and r²SCAN+rVV10 relaxed it to zero stress. Plain r²SCAN then relaxed its atoms once more. Each site is a random hollow of a cell. The film only relaxes about the defect, and isn't melted or annealed with it, so an impurity that was there during growth may be bonded otherwise. The search can move the defect by a bond or more, and to another place at each charge. Our plane-wave PAW DFT code relaxed each charge at fixed volume and spin, first in r²SCAN (500 eV) from distorted starts and from the neighbouring charges' structures, and then in HSE06 (450 eV) from the best of those, at the k-point (¼, ¼, ¼), with Γ too for the band edges. Spin–orbit coupling and zero-point motion are left out. Charged cells have Kumagai and Oba's correction, and vertical levels that of Gake et al., both in our own code, with the film's dielectric constants from perturbation theory in r²SCAN, at Γ in one to three of its cells.", "known_error": "In our tests, mostly on vacancies, H and main-group guests in oxides and nitrides, a site's thermodynamic level in HSE06 moved by 0.05 eV in VASP at the same structures (root mean square), by 0.2 in a cell four times as large, and by 0.2 with 60% more starts, which moved a mean of six sites by 0.1. Most hardly moved, and a few by 1 eV or more. Those starts moved HSE06's vertical levels by 0.4 eV, and formation energies in both HSE06 and r²SCAN by 0.2, apart from two sites in Si₃N₄. Where we compared them, HSE06's gaps of such cells lay from about 1.5 eV under measured ones (SiO₂ and AlN) to about 1 over (Nb₂O₅), so whether a level near an edge is in a real film's gap isn't settled.", "check_against_measurements": "We found no measured level of an identified defect in an amorphous nitride. In HSE06, eleven vertical levels in amorphous oxides were 0.9 eV from measured absorption, photoemission and detrapping energies (root mean square), which misses our bar of 0.6, though an absorption also has the attraction that these leave out. The error in a change was 1.2 eV, against 2.1 for predicting none. HSE06's thermodynamic levels in two silicate glasses failed against redox potentials in melts: under 80% of pairs were in order, and changes were worse than predicting none. A melt compensates each charge and these cells don't, and the errors follow the defect's charge, by about 1 eV for each unit.", "definitions": "A level is the Fermi level at which two relaxed charges are equal in energy, whatever barrier lies between them. A vertical level keeps the atoms of its first charge, and has no attraction between electron and hole. Each method's edges are its own highest filled and lowest empty levels of the same cell with nothing added. They can be tail states, and they and the film's own traps can lie on the miscoordinated atoms that a fast quench leaves. U is the level at which a charge gains an electron less that at which it loses one. It is given only at sites where every carrier is on or beside the defect, and the spin on the Li changes in both steps with no bond between anions made or broken, so its mean needn't be the difference of the mean levels. A carrier counts as spread if under about half of it lies in a sphere of 15 atoms' volume. So small a cell can't hold a shallow, hydrogen-like state. A state with no unpaired electron is spin-restricted. Each method has its own state of each charge, which is the lowest that it found, except that one with a spread carrier has to be 0.7 eV lower to count, and one with a carrier trapped elsewhere 0.5 eV. Charges that weren't tried can be lower, as the film itself can trap further carriers. A bond is any contact within 0.45 Å of the covalent radii's sum that no third atom bridges at over 80°. Formation energies have the Fermi level at the method's own valence edge, and exchange atoms with bcc Li. They leave out what the glass itself gained, where undoing the defect shows a gain. If the Li held all the change, its formal valence would be the charge. An atom's spin or share is that in its Voronoi cell.", "charges_tried": ["+1", "0"], "site": "5 of 6", "place_angstrom": [9.53, 4.89, 2.25], "the_host_cells_atoms_by_number_of_bonds_in_r2scan": {"N": {"2": 1, "3": 41, "4": 2}, "O": {"2": 22}, "Si": {"4": 43, "5": 1}}, "structure_before_relaxing_made_from_the_r2scan_host": {"lattice_angstrom": [[11.337, 0.254, -0.166], [0.25, 10.984, -0.148], [-0.163, -0.148, 10.613]], "positions_angstrom": {"N1": [8.77, 9.13, 2.86], "N2": [8.17, 6.69, 4.06], "N3": [2.21, 6.44, 2.21], "N4": [10.74, 3.15, 1.56], "N5": [10.92, 9.67, 0.27], "N6": [0.51, 2.91, 10.1], "N7": [9.17, 7.46, 9.51], "N8": [11.46, 5.09, 3.51], "N9": [9.17, 4.62, 10.14], "N10": [5.64, 9.97, 2.73], "N11": [2.77, 4.83, 10.33], "N12": [8.68, 7.69, 6.68], "N13": [3.48, 1.18, 2.65], "N14": [6.34, 8.63, 5.38], "N15": [10.79, 10.63, 2.88], "N16": [7.32, 0.22, 6.13], "N17": [9.13, 4.55, 5.44], "N18": [8.39, 0.29, 0.86], "N19": [7.36, 4.24, 8.06], "N20": [2.13, 9.41, 2.17], "N21": [6.39, 2.25, 1.66], "N22": [6.63, 4.73, 0.22], "N23": [3.69, 10.61, 0.24], "N24": [2.83, 3.4, 8.26], "N25": [6.66, 5.74, 5.85], "N26": [4.66, 9.15, 8.93], "N27": [-0.02, 8.02, 7.86], "N28": [7.24, 9.33, 8.19], "N29": [7.6, 2.59, 5.81], "N30": [10.2, 1.32, 5.37], "N31": [10.31, 1.21, 9.96], "N32": [4.44, 4.2, 2.03], "N33": [9.78, 2.94, 7.61], "N34": [3.45, 2.3, 0.21], "N35": [5.73, 0.41, 10.11], "N36": [-0.3, 5.66, 1.09], "N37": [4.19, 8.08, 0.94], "N38": [4.15, 10.43, 4.59], "N39": [1.0, 0.55, 1.45], "N40": [5.65, 1.64, 4.31], "N41": [7.08, 4.03, 3.27], "N42": [8.21, 1.09, 3.54], "N43": [3.41, 0.74, 8.56], "N44": [2.04, 3.66, 2.07], "O45": [8.64, 6.83, 1.38], "O46": [0.62, 1.98, 3.82], "O47": [2.84, 9.79, 6.75], "O48": [6.75, 6.8, 8.35], "O49": [4.02, 7.91, 3.65], "O50": [6.67, 9.06, 0.22], "O51": [5.06, 2.29, 6.97], "O52": [0.52, 1.46, 7.72], "O53": [2.27, 8.54, 9.3], "O54": [2.73, 1.44, 6.12], "O55": [5.36, 10.58, 6.89], "O56": [0.43, 7.13, 10.02], "O57": [11.25, 7.84, 2.88], "O58": [0.29, 3.57, 5.98], "O59": [11.05, 6.5, 5.73], "O60": [10.46, 8.98, 5.14], "O61": [1.41, 10.69, 4.75], "O62": [4.72, 5.31, 7.98], "O63": [9.66, 9.9, 8.8], "O64": [2.25, 6.2, 8.05], "O65": [7.69, 2.3, 9.94], "O66": [6.42, 7.59, 2.35], "Si67": [3.5, 2.73, 1.89], "Si68": [10.39, 7.86, 6.36], "Si69": [8.01, 7.57, 2.63], "Si70": [0.58, 3.35, 2.93], "Si71": [7.11, 1.43, 0.35], "Si72": [10.76, 5.04, 5.11], "Si73": [2.3, 3.22, 9.9], "Si74": [8.93, 10.81, 2.35], "Si75": [6.29, 5.47, 7.53], "Si76": [9.74, 10.73, 10.17], "Si77": [7.59, 3.95, 9.79], "Si78": [2.58, -0.01, 1.77], "Si79": [4.69, 0.44, 3.59], "Si80": [3.08, 7.94, 2.29], "Si81": [6.16, 4.05, 1.64], "Si82": [10.33, 8.99, 3.55], "Si83": [6.17, 1.63, 5.98], "Si84": [8.44, 3.68, 6.85], "Si85": [0.15, 1.75, 0.7], "Si86": [1.32, 7.36, 8.69], "Si87": [10.75, 4.36, 0.34], "Si88": [8.49, 1.17, 5.27], "Si89": [0.49, 6.15, 2.53], "Si90": [9.52, 6.41, 0.11], "Si91": [6.78, 9.85, 6.6], "Si92": [10.94, 2.48, 6.42], "Si93": [6.19, 9.74, 9.46], "Si94": [2.82, 10.85, 5.51], "Si95": [10.83, 2.22, 8.73], "Si96": [7.42, 7.27, 5.51], "Si97": [6.92, 2.29, 3.3], "Si98": [4.01, 0.77, 10.15], "Si99": [7.69, 5.04, 4.53], "Si100": [-0.05, 0.58, 4.32], "Si101": [3.54, 8.89, 10.19], "Si102": [3.5, 2.04, 7.45], "Si103": [8.02, 7.8, 8.29], "Si104": [5.09, 9.05, 4.19], "Si105": [0.59, 9.96, 1.65], "Si106": [10.56, 8.5, 9.36], "Si107": [3.0, 5.06, 1.48], "Si108": [4.04, 10.19, 7.76], "Si109": [3.27, 5.05, 8.63], "Si110": [5.71, 8.76, 1.49], "Li111": [9.53, 4.89, 2.25]}}, "gap_in_hse06_ev": 4.71, "gap_in_r2scan_ev": 3.81, "levels": [{"charges": "+1/0", "above_valence_edge_in_hse06_ev": 3.9, "below_conduction_edge_in_hse06_ev": 0.81, "above_valence_edge_in_r2scan_ev": 3.21, "notes_on_hse06": ["Here a carrier lies mainly on the film's atoms beyond the defect's first neighbours at charge 0, in a trap that the film has anyway or that the defect made."]}], "states_in_hse06": [{"charge": "+1", "unpaired_electrons": 0, "lowest_of_the_charges_tried_at_fermi_levels": "below 3.90 eV", "formation_energy_in_r2scan_ev": -2.6, "correction_included_in_hse06_ev": 0.33, "bonds_of_the_added_Li": "O at 1.98, N at 2.10, N at 2.15, N at 2.32 Å", "unpaired_electrons_tried_in_either_method": [0], "starts": {"HSE06": 1, "r²SCAN": 7}, "largest_force_ev_per_angstrom": 0.029, "relaxed_positions_of_atoms_that_moved_over_0.15_angstrom": {"N22": [6.8, 4.7, 0.37], "O45": [8.71, 6.71, 1.45], "Li111": [8.43, 4.76, 1.7]}}, {"charge": "0", "unpaired_electrons": 1, "carriers": "some trapped elsewhere in the film", "lowest_of_the_charges_tried_at_fermi_levels": "above 3.90 eV", "formation_energy_in_r2scan_ev": 0.6, "bonds_of_the_added_Li": "O at 2.06, N at 2.16, N at 2.17, N at 2.32 Å", "atoms_with_most_spin": [{"atom": "Si107", "spin": 0.61, "from_the_added_atom_angstrom": 5.0, "bonds": "N at 1.75, N at 1.79, N at 1.82 Å"}], "other_minima": [{"uncorrected_energy_over_this_in_hse06_ev": 0.84, "unpaired_electrons": 1, "carriers": "on or beside the defect"}], "unpaired_electrons_tried_in_either_method": [1], "starts": {"HSE06": 2, "r²SCAN": 22}, "largest_force_ev_per_angstrom": 0.043, "relaxed_positions_of_atoms_that_moved_over_0.15_angstrom": {"N4": [10.54, 3.23, 1.53], "N11": [2.87, 4.9, 10.23], "N22": [6.73, 4.64, 0.38], "N30": [10.18, 1.21, 5.5], "N31": [10.48, 1.27, 10.09], "N44": [1.69, 3.18, 1.89], "O45": [8.64, 6.68, 1.42], "O46": [0.3, 1.99, 3.88], "Si67": [3.31, 2.72, 1.84], "Si70": [0.38, 3.3, 2.94], "Si76": [9.85, 10.83, 10.22], "Si81": [6.05, 3.91, 1.69], "Si85": [0.37, 1.94, 0.86], "Si107": [3.55, 5.49, 1.23], "Li111": [8.45, 4.64, 1.69]}}]}